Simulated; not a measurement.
{"formula": "ScRu4B4", "space_group": "I4_1/acd", "property": "relaxed structure and formation energy", "method": {"name": "r²SCAN", "program": "dft", "known_error": "On alloys and other crystals with few anions or none in our tests, it missed measured formation enthalpies by 0.05 eV per atom and volumes by 1.5% on average."}, "notes": ["A learned potential took the relaxation's first steps, and DFT finished it. No distortion of lower symmetry was looked for, except any that an order of spins or orbitals brings, so the crystal may be unstable against one.", "The hull is built from a list of measured and predicted phases of these elements, in the same method. Most of those were relaxed by a learned potential and then loosely by DFT, which in a few left the potential's cell as it was.", "In our tests the cohesive energies of 22 transition metals missed by 0.4 eV per atom on average, and a compound carries its elements' errors in proportion.", "The states at the Fermi level are averaged over about 0.1 eV.", "The formation energy is relative to hcp Sc (ferromagnetic in r²SCAN, unlike the real metal; the moments lower it by about 40 meV per atom), hcp Ru and α-rhombohedral B.", "Our list of phases has no other structure of this formula, so none was compared."], "values": {"formation_energy_eV_per_atom": -0.501, "energy_above_hull_meV_per_atom": 61, "cohesive_energy_eV_per_atom": 6.5, "band_gap_eV": 0.0, "states_at_fermi_level_per_eV_per_atom": 0.8, "unenhanced_sommerfeld_coefficient_mJ_per_K2_per_mol_of_atoms": 1.9, "density_g_per_cm3": 8.13, "volume_Å3_per_atom": 11.17, "magnetic_order": "none", "dimensions_of_bonding": 3, "is_polar": false, "nearest_neighbours_Å": {"B–B": 1.77, "Ru–B": 2.11, "Sc–Ru": 2.83}, "neighbours": {"Sc": "12 Ru (4 at 2.83, 4 at 3.14 and 4 at 3.18 Å) and 12 B (4 at 2.89, 4 at 2.98 and 4 at 3.18 Å)", "Ru": "5 B at 2.11 to 2.26 Å, 6 Ru at 2.71 to 3.02 Å and 3 Sc (1 at 2.83, 1 at 3.14 and 1 at 3.18 Å)", "B": "1 B at 1.77 Å, 5 Ru at 2.11 to 2.26 Å and 3 Sc (1 at 2.89, 1 at 2.98 and 1 at 3.18 Å)"}, "lowest_mixture_of_other_formulas": [{"formula": "Sc2Ru5B4", "space_group": "Pbam", "share_of_atoms": 0.509, "formation_energy_eV_per_atom": -0.683, "structure_is_from": "the Materials Project"}, {"formula": "RuB", "space_group": "P-6m2", "share_of_atoms": 0.407, "formation_energy_eV_per_atom": -0.356, "structure_is_by_analogy": true}, {"formula": "Sc2RuB6", "space_group": "Pbam", "share_of_atoms": 0.083, "formation_energy_eV_per_atom": -0.837, "structure_is_from": "OQMD"}], "energy_above_that_mixture_meV_per_atom": 61}, "structure": {"origin_choice": 2, "cell": {"a": 7.345, "c": 14.908}, "sites": [["Sc", "8b", 0, 0.25, 0.125], ["Ru", "32g", 0.1145, 0.0961, 0.4364], ["B", "32g", 0.1363, 0.0812, 0.2939]], "relaxed_in": "r²SCAN", "before_relaxation": {"source": "a calculated one from the Materials Project", "space_group": "I4_1/acd", "origin_choice": 2, "cell": {"a": 7.39, "c": 14.989}, "sites": [["Sc", "8b", 0, 0.25, 0.125], ["Ru", "32g", 0.1149, 0.0964, 0.4366], ["B", "32g", 0.1357, 0.0806, 0.2936]]}}, "measured": ["The measured superconducting critical temperature is 7.23 K (quoted by Buzea and Yamashita, arXiv:cond-mat/0108265, 2001)."], "notes_on_the_results": {"notes": ["The relaxed crystal is itself among the listed phases, one from the Materials Project, and the Materials Project or the COD lists a sample in its space group.", "No lower state came from starting with parallel or opposed spins."]}, "run_times": {"relaxation_and_ground_state": ["The learned potential PET-MAD, first guess at the structure, which DFT may not use (36 atoms): 16 s on 4 vCPUs (AMD EPYC).", "r²SCAN single point, 2 runs (36 atoms): 20 s (75 k-points, light settings) and 81 s (3×3×3 k-mesh, spin-polarised) on 4 vCPUs (Intel Xeon).", "r²SCAN single point, 19 runs: from 10 s (36 atoms, 128 k-points, light settings) to 6.1 min (72 atoms, 64 k-points, spin-polarised, light settings) on 16 vCPUs, summing to 25 min.", "r²SCAN relaxation (36 atoms, 5×5×5 k-mesh, 6 steps): 86 s on 16 vCPUs (AMD EPYC).", "r²SCAN single point with band energies (36 atoms, 147 k-points, bands at 70 k-points): 40 s on 16 vCPUs (AMD EPYC).", "Together these used 7.3 vCPU-hours."]}}